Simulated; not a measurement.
{"formula": "HgCdS2", "space_group": "P-4m2", "property": "vacancy", "of": {"defect": "S vacancy", "charge": 0}, "method": {"name": "r²SCAN+rVV10 supercell, relaxed in a fixed cell", "program": "dft", "known_error": "In 25 pure metals the vacancy's energy was 0.3 eV from the measured one on average and up to 1.1 eV off, and five vacancies other than O's in compounds with a gap were 0.2 to 1.1 eV too low; no alloy or metallic compound was checked, and of magnetic compounds only two oxides, whose O vacancies were 0.3 and 0.9 eV too high."}, "notes": ["It is in a supercell of 64 atoms that repeats every 11.8 Å.", "In the compound the chemical potential of S is at most its element's, and wherever it is lower, the vacancy costs less by as much.", "Only the neutral defect was calculated, though in a crystal with a gap a charged one may cost less.", "The values leave out spin–orbit coupling.", "The remaining notes are on the crystal's structure and ground state.", "Without spin–orbit coupling, a narrow gap in r²SCAN+rVV10 of a compound of Sb, Te, Hg or Tl can be too wide as well as too narrow."], "caution": "Some of these results are doubtful; see the notes after them.", "values": {"formation_energy_with_its_atom_put_in_its_element_eV": 1.94, "the_same_with_no_atom_moved_eV": 2.71, "element_as": "orthorhombic S₈ (space group Fddd)", "change_of_net_moment_muB": 0.0}, "structure": {"cell": {"a": 4.16, "c": 5.85}, "sites": [["Hg", "1a", 0, 0, 0], ["Cd", "1c", 0.5, 0.5, 0.5], ["S", "2g", 0, 0.5, 0.2533]], "relaxed_in": "r²SCAN+rVV10", "starting_structure": "a calculated one from the Open Quantum Materials Database"}, "ground_state": {"method": "r²SCAN+rVV10", "program": "dft", "energy_above_hull_meV_per_atom": 26, "magnetic_order": "none"}, "notes_on_the_results": {"notes": ["In the unrelaxed cell, electrons or holes crowd the bands, for which our own rough estimate has taken 0.47 eV off. Without such corrections, relaxing gains 1.23 eV.", "Relaxing moves the nearest atoms: 2 Cd by 0.24 Å outwards; 2 Hg by 0.87 Å inwards. The only distance that shortens by 0.4 Å or more, to under 3.6 Å, is Hg–Hg, from 4.16 to 2.74 Å.", "The crystal's gap in r²SCAN+rVV10 is 0.60 eV, and the vacancy leaves no level deep in it, and no free electrons or holes. Its filled levels lie in the valence band or near it, so any electrons that it frees lie that low, which doesn't rule out a deep donor.", "A learned potential (PET-OMat) gave DFT its first guess. It also pushed the atoms around this vacancy to look for other minima, and the lowest that it reached in that way led DFT to the same energy as another starting structure. From the undistorted crystal, DFT reached the same energy."]}, "run_times": {"this_property": ["The learned potential PET-OMat, relaxations of a supercell with a vacancy (63 atoms, 1 defect position): 50 s on 16 vCPUs (AMD EPYC).", "r²SCAN+rVV10 relaxation in a fixed cell, 4 runs (9 k-points): from 39 s (64 atoms, 5 steps) to 89 s (63 atoms, 6 steps) on 16 vCPUs, summing to 4.2 min.", "r²SCAN+rVV10 single point, 8 runs (63 atoms): from 38 s (9 k-points) to 91 s (9 k-points, spin-polarised) on 16 vCPUs (Intel Xeon), summing to 9.5 min.", "r²SCAN+rVV10 single point (4 atoms, 144 k-points): 9 s on 4 vCPUs (Intel Xeon).", "Together these used 3.9 vCPU-hours.", "Its runs, timed or not, include those on the perfect crystal, but not any shared ones behind its element's energy."]}}